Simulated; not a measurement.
{"formula": "LaYCr2C3", "space_group": "Cm", "property": "plasma frequency and Fermi velocity", "method": {"name": "r²SCAN", "program": "The DFT code and BoltzTraP2 26.3.1", "known_error": "In our tests on 28 metals, its plasma frequencies missed the measured ones by 13% in the median and were mostly too high, most of all in the magnets Fe and FeSn, at 1.7 and 2.6 times the measured."}, "notes": ["BoltzTraP2 interpolated the bands from 746 irreducible k-points. The sums over the Fermi surface are at 300 K, without spin–orbit coupling. The plasma frequency is Drude's, unscreened. All electrons are taken to have one mean free path λ, which isn't calculated. Correlations that make electrons heavier are left out.", "These are the figures of the magnetic order that is given, and can change much with that order.", "The remaining notes are on the crystal's structure and ground state.", "r²SCAN puts the magnetic metals Cr, Fe and Co too low in energy beside many of their compounds, so one that has been made can seem unstable, most of all where that element is among its competing phases.", "r²SCAN can give a metal moments that are too large, or that the real one lacks, and can choose the wrong order."], "structure": {"cell": {"a": 10.449, "b": 3.482, "c": 5.735, "beta": 104.68}, "sites": [["La", "2a", 0, 0, 0], ["Y", "2a", 0.2042, 0, 0.6394], ["Cr", "2a", 0.443, 0, 0.4301], ["Cr", "2a", 0.7591, 0, 0.2276], ["C", "2a", 0.3035, 0, 0.1081], ["C", "2a", 0.6038, 0, 0.338], ["C", "2a", 0.8899, 0, 0.5397]], "relaxed_in": "r²SCAN", "starting_structure": "a calculated one from the Open Quantum Materials Database"}, "values": {"plasma_frequency_eV": 1.75, "rms_fermi_velocity_1e5_m_per_s": 1.87, "resistivity_times_mean_free_path_1e-16_ohm_m2": 32.6, "lowest_plasma_frequency_eV": 1.26, "highest_plasma_frequency_eV": 2.34, "resistivity_times_mean_free_path_along_best_axis_1e-16_ohm_m2": 18.6, "resistivity_times_mean_free_path_along_worst_axis_1e-16_ohm_m2": 60.5}, "ground_state": {"method": "r²SCAN", "program": "dft", "energy_above_hull_meV_per_atom": 43, "magnetic_order": "antiferromagnetic"}, "notes_on_the_results": {"notes": ["The plasma frequency is 2.34 eV along b, 1.46 at 15° from the normal to the bc plane and 1.26 at 15° from c, with a root mean square of 1.75. On their own k-mesh, these sums have 0.48 states per eV and atom at the Fermi level.", "The resistivity times λ is 18.6 × 10⁻¹⁶ Ω m² along b, 46.4 at 19° from the normal to the bc plane and 60.5 at 19° from c, with a harmonic mean of 32.6."]}, "run_times": {"this_property": ["r²SCAN single point with band energies, 6 runs (14 atoms, 480 k-points, spin-polarised): from 33 s (bands at 112 k-points) to 91 s (bands at 373 k-points) on 16 vCPUs (AMD EPYC), summing to 7.4 min.", "BoltzTraP2, band interpolation and Boltzmann transport, 3 runs (14 atoms): from 5 s (14 bands, 112 irreducible k-points) to 8 s (16 bands, 746 irreducible k-points) on 4 vCPUs (AMD EPYC), summing to 18 s.", "Together these used 2.0 vCPU-hours."]}}